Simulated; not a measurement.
{"formula": "Ti4GaC3", "space_group": "P6_3/mmc", "property": "relaxed structure and formation energy", "method": {"name": "r²SCAN", "program": "dft", "known_error": "On alloys and other crystals with few anions or none in our tests, it missed measured formation enthalpies by 0.05 eV per atom and volumes by 1.5% on average. Its competing phases and elements may have used any of our builds. Put on one zero, their energies agreed within 0.13 meV per atom in nine of ten, but about one magnetic run in fifty ended in another state."}, "notes": ["A learned potential took the relaxation's first steps, and DFT finished it. No distortion of lower symmetry was looked for, except any that an order of spins or orbitals brings, so the crystal may be unstable against one.", "The hull is built from a list of measured and predicted phases of these elements, in the same method. Most of those were relaxed by a learned potential and then loosely by DFT, which in a few left the potential's cell as it was.", "In our tests the cohesive energies of 22 transition metals missed by 0.4 eV per atom on average, and a compound carries its elements' errors in proportion.", "The states at the Fermi level are averaged over about 0.1 eV.", "A label such as Ti1 counts that element's sites, in the structure's order.", "The formation energy is relative to ω-Ti (lower in r²SCAN than its usual form), α-Ga and graphite.", "Our list of phases has no other structure of this formula, so none was compared.", "The relaxed crystal is itself among the listed phases, one from the Materials Project."], "structure": {"cell": {"a": 3.08, "c": 23.174}, "sites": [["Ti", "4e", 0, 0, 0.1554], ["Ti", "4f", "1/3", "2/3", 0.0517], ["Ga", "2c", "1/3", "2/3", 0.25], ["C", "2a", 0, 0, 0], ["C", "4f", "1/3", "2/3", 0.6099]], "relaxed_in": "r²SCAN", "before_relaxation": {"source": "a calculated one from the Materials Project", "space_group": "P6_3/mmc", "cell": {"a": 3.083, "c": 23.194}, "sites": [["Ti", "4e", 0, 0, 0.1554], ["Ti", "4f", "1/3", "2/3", 0.0517], ["Ga", "2c", "1/3", "2/3", 0.25], ["C", "2a", 0, 0, 0], ["C", "4f", "1/3", "2/3", 0.6098]]}}, "values": {"formation_energy_eV_per_atom": -0.942, "energy_above_hull_meV_per_atom": 0, "cohesive_energy_eV_per_atom": 6.49, "band_gap_eV": 0.0, "states_at_fermi_level_per_eV_per_atom": 0.22, "unenhanced_sommerfeld_coefficient_mJ_per_K2_per_mol_of_atoms": 0.52, "density_g_per_cm3": 5.18, "volume_Å3_per_atom": 11.9, "magnetic_order": "none", "dimensions_of_bonding": 3, "is_polar": false, "nearest_neighbours_Å": {"Ti–C": 2.07, "Ti–Ga": 2.82}, "neighbours": {"Ti1": "3 C at 2.07 Å, 3 Ga at 2.82 Å and 9 Ti (3 at 2.99 and 6 at 3.08 Å)", "Ti2": "6 C (3 at 2.14 and 3 at 2.23 Å) and 12 Ti (3 at 2.98, 3 at 2.99 and 6 at 3.08 Å) [TiC₆ octahedron]", "Ga": "6 Ti at 2.82 Å and 6 Ga at 3.08 Å [anticuboctahedron]", "C1": "6 Ti at 2.14 Å", "C2": "6 Ti (3 at 2.07 and 3 at 2.23 Å)"}, "lowest_mixture_of_other_formulas": [{"formula": "Ti3GaC2", "space_group": "P6_3/mmc", "share_of_atoms": 0.75, "formation_energy_eV_per_atom": -0.925, "structure_is_by_analogy": true}, {"formula": "TiC", "space_group": "Fm-3m", "share_of_atoms": 0.25, "formation_energy_eV_per_atom": -0.98, "structure_is_from": "the Materials Project"}], "energy_above_that_mixture_meV_per_atom": -3}, "notes_on_the_results": {"notes": ["Through its 3 C, Ti1 shares edges with 3 Ti, and corners with 9 Ti (Ti–C–Ti 96 to 174°). Through its 6 C, Ti2 shares edges with 12 Ti, and corners with 6 Ti (Ti–C–Ti 174 to 180°). That count leaves out Ga.", "No lower state came from starting with parallel spins.", "Its electrons could fill whole bands, but these overlap the next by at least 1.94 eV."]}, "run_times": {"relaxation_and_ground_state": ["The learned potential PET-MAD, first guess at the structure, which DFT may not use (16 atoms): 13 s on 4 vCPUs (Intel Xeon).", "r²SCAN single point, 5 runs (16 atoms): from 10 s (64 k-points, spin-polarised) to 27 s (288 k-points, spin-polarised, light settings) on 4 vCPUs, summing to 75 s.", "r²SCAN relaxation (16 atoms, 288 k-points, 5 steps): 23 s on 4 vCPUs (Intel Xeon 6975P-C).", "r²SCAN single point with band energies (16 atoms, 338 k-points, bands at 116 k-points): 59 s on 4 vCPUs (Intel Xeon Platinum 8259CL).", "Together these used 11 vCPU-minutes."]}}